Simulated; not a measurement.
{"material": "amorphous SiO₂/largely crystalline HfO₂ with an oxide layer of 50% Lu and 50% Pa", "family": "dipole layers between amorphous silica and largely crystalline hafnia", "design": {"dopant": "Lu", "codopant": "Pa", "share": 50}, "added_cations_1e14_per_cm2": {"Lu": 3.63, "Pa": 3.63}, "method": "Learned potentials made this structure. NEP89 quenched the two films, and PET-MAD relaxed them, and then, with every mass set to 25 u, melted the middle of the stack at 5000 K, held it at 3200 K for 4.5 ps, cooled it to 1400 K in 9 ps and then to 100 K, and relaxed it. r²SCAN at 500 eV (PAW, Γ point, dipole correction) then relaxed it for up to 12 steps, towards 0.12 eV/Å. Atoms tagged 0 stayed where the potentials put them, and those tagged 2 moved as one body. The undoped stacks' and crystalline oxides' values were calculated beforehand in the DFT code, with the same PAW files. A threshold shift is the vacuum step of a blank, which is the same stack with a layer of HfO₂, less this stack's.", "check_against_measurements": "This method missed its check: for six elements, differences between mean shifts were 0.32 V off, where 0.25 was allowed and predicting no change gives 0.44. That supports a large change's direction, and not its size. The other quantities are unchecked. No measured shift was compared for Lu. No measured shift was compared for Pa.", "limits": "There is no silicon channel, gate metal or fixed charge, and the layer was put at the interface by hand. The potentials have no explicit long-range electrostatics. PET-MAD's energies favour large dipoles more than r²SCAN's do, so it probably exaggerates differences between layers. The slab's free faces can set its gap. The melt's height is fixed by an assumed volume for each oxide, which the added thickness mostly repeats.", "note": "This is one small glass. Its step scatters from glass to glass by 0.6 to 1.2 V, depending on the layer, so only the mean of many is a prediction. A state's shares are as the DFT code divides it among the atoms, and another division would give other shares.", "zero_of_the_shifts": "The blank only adds HfO₂ to HfO₂, which should shift nothing, yet its vacuum step lies 0.26 ± 0.05 V from that of the stack with no layer, for an unknown cause. So the zero of these shifts is unsure by about that much, and those from the blank were mostly more negative than the measured ones.", "threshold_shift_of_all_cells_V": {"mean": 0.011, "standard_error": 0.061, "cells": 128, "mean_from_the_stack_with_no_layer": 0.276}, "r2SCAN": {"vacuum_step_hafnia_less_silica_eV": -0.707, "slab_gap_eV": 2.393, "highest_filled_state_shares": {"O": 0.86, "Si": 0.02, "Hf": 0.01, "Pa": 0.01, "Lu": 0.1}, "lowest_empty_state_shares": {"O": 0.13, "Si": 0.0, "Hf": 0.0, "Pa": 0.85, "Lu": 0.01}, "threshold_shift_V": 0.16, "largest_force_left_eV_per_angstrom": 0.095, "dopants": {"Lu": {"effective_coordination_number": 4.94, "oxygen_bond_angstrom": 2.175, "share_of_its_oxygens_on_Si": 0.5, "share_of_its_oxygens_on_Hf": 0.44}, "Pa": {"effective_coordination_number": 5.38, "oxygen_bond_angstrom": 2.198, "share_of_its_oxygens_on_Si": 0.17, "share_of_its_oxygens_on_Hf": 0.7}}, "Si_O_Si_bridges": 39, "oxygens_on_one_Si": 18, "O_O_bonds": 0}, "structure_from_the_learned_potentials": {"cell_angstrom": [10.5, 10.5, 30.0], "elements": "O O Si Si O O O O O Si O O O Si Si Si O O Si O Si O O Si O Si O Si O O O O O O O Si Si O Si O Si Si Si O O O Si Si O Si O O O O Si O O Si O O O O O O Si O O O O O Si O Hf O O O O Hf Hf Hf O O O O O Hf O Hf O Hf O O O O Hf Hf O O Hf O O O Hf Hf Hf O O O O Hf O O Hf O O Hf Hf O O O O O O O O Hf O Hf O O O O Hf O O O Hf Hf O Hf O O Hf O Pa Lu Pa O Lu O Lu O O O Pa O O O O O O O Lu O O O Pa O", "tags": "010111000101001111101011001110110110000000100001010000011011101101010011221212221111212121112222121211121222112221121122122111121112122122211212111111111111111111111111", "positions_angstrom": [[4.548, 9.423, 6.513], [9.815, 3.407, 9.616], [1.286, 8.733, 9.122], [0.233, 2.11, 10.061], [0.318, 5.156, 11.806], [3.804, 2.118, 11.254], [8.358, 1.677, 8.683], [8.595, 7.397, 7.977], [8.01, 4.345, 7.788], [4.166, 5.544, 10.258], [7.079, 8.586, 6.024], [9.924, 0.889, 10.722], [4.397, 6.359, 8.9], [4.321, 5.8, 7.404], [8.334, 1.377, 16.775], [2.538, 2.666, 12.122], [9.219, 8.823, 10.413], [3.867, 7.651, 14.505], [9.29, 5.703, 11.876], [0.946, 1.65, 8.665], [9.365, 7.451, 9.479], [2.76, 8.645, 8.435], [5.961, 1.53, 9.935], [9.284, 5.434, 17.043], [8.089, 6.135, 5.797], [7.242, 4.876, 6.444], [5.215, 9.072, 16.333], [4.57, 2.402, 9.883], [5.564, 3.402, 13.5], [6.336, 0.711, 5.541], [2.361, 1.827, 13.424], [2.567, 5.52, 10.454], [6.229, 2.314, 7.581], [1.307, 8.534, 14.774], [2.718, 4.262, 12.625], [0.662, 1.818, 7.055], [0.393, 9.435, 6.448], [3.767, 2.085, 8.515], [6.037, 2.273, 5.983], [2.039, 2.406, 6.479], [8.977, 3.139, 8.252], [6.831, 1.205, 8.581], [10.247, 9.865, 11.243], [0.237, 0.528, 6.148], [6.647, 10.227, 7.96], [4.456, 2.57, 5.842], [3.451, 2.866, 7.098], [4.924, 8.964, 14.706], [1.895, 8.942, 6.006], [1.854, 5.521, 11.918], [9.952, 2.892, 6.97], [6.951, 3.549, 5.472], [3.434, 4.455, 7.38], [9.718, 8.455, 5.854], [8.378, 7.651, 6.389], [4.938, 4.02, 10.014], [1.313, 2.671, 11.094], [3.227, 8.516, 6.861], [10.252, 9.943, 12.848], [8.335, 4.455, 12.388], [7.426, 0.009, 17.02], [3.613, 6.975, 6.533], [8.765, 5.319, 15.522], [4.971, 6.019, 11.543], [6.135, 9.835, 6.463], [8.82, 6.17, 10.337], [0.512, 7.299, 9.299], [9.151, 6.955, 12.821], [0.296, 9.447, 8.061], [5.799, 5.492, 6.838], [2.232, 7.351, 14.318], [1.229, 9.498, 10.551], [1.436, 0.139, 22.999], [5.271, 8.893, 22.52], [4.395, 7.084, 20.132], [0.068, 0.143, 24.472], [9.877, 5.779, 19.972], [9.273, 1.889, 24.099], [1.436, 7.139, 22.998], [9.273, 8.887, 24.102], [9.449, 8.531, 19.265], [6.867, 8.805, 18.751], [1.146, 2.002, 18.939], [4.157, 10.322, 14.331], [5.316, 7.142, 24.478], [3.21, 1.327, 15.148], [8.128, 0.139, 24.527], [7.874, 5.177, 20.156], [2.548, 1.889, 22.715], [5.398, 3.2, 17.629], [7.276, 2.6, 16.5], [3.378, 3.499, 15.544], [0.069, 7.142, 24.472], [8.128, 3.64, 24.526], [4.02, 8.888, 24.103], [6.685, 7.139, 23.004], [8.114, 5.145, 18.154], [0.021, 5.395, 22.514], [2.81, 1.978, 20.18], [7.796, 1.889, 22.715], [9.21, 0.261, 20.415], [4.212, 8.847, 18.445], [0.294, 3.937, 19.399], [1.436, 3.639, 22.998], [0.139, 0.211, 18.993], [8.127, 7.138, 24.528], [5.316, 0.141, 24.476], [7.797, 5.39, 22.714], [4.081, 0.506, 19.602], [0.007, 10.121, 14.901], [7.799, 8.888, 22.716], [5.317, 3.641, 24.478], [4.02, 5.389, 24.104], [9.01, 1.637, 18.276], [9.151, 3.398, 20.285], [4.021, 1.888, 24.104], [0.571, 7.197, 19.207], [1.805, 7.314, 20.863], [0.022, 8.894, 22.515], [5.27, 5.394, 22.52], [9.216, 1.282, 15.421], [0.068, 3.64, 24.47], [2.876, 3.64, 24.526], [1.766, 0.241, 20.829], [6.774, 0.099, 20.891], [5.466, 10.458, 17.916], [6.848, 3.606, 20.906], [6.685, 0.138, 23.004], [2.129, 6.881, 12.731], [4.123, 3.321, 20.978], [0.012, 4.343, 17.339], [2.876, 0.139, 24.526], [8.582, 8.69, 17.256], [0.021, 1.894, 22.513], [2.549, 8.89, 22.712], [1.528, 9.039, 18.916], [9.272, 5.389, 24.1], [6.684, 3.64, 23.004], [5.27, 1.894, 22.52], [7.802, 1.828, 20.188], [1.796, 5.57, 18.841], [2.875, 7.139, 24.525], [7.939, 8.993, 20.506], [2.548, 5.39, 22.713], [3.208, 9.034, 20.3], [2.167, 4.75, 16.873], [5.496, 7.069, 17.808], [4.616, 1.413, 16.81], [6.333, 4.467, 11.87], [5.826, 4.541, 16.115], [7.818, 7.366, 14.326], [7.276, 7.054, 20.84], [3.512, 3.424, 18.486], [1.562, 0.649, 15.756], [4.458, 5.035, 14.508], [6.301, 1.818, 18.818], [9.007, 8.814, 15.311], [3.936, 6.11, 16.973], [6.236, 8.622, 13.908], [10.149, 9.995, 17.21], [7.185, 7.268, 16.58], [2.112, 5.911, 15.089], [7.501, 3.84, 14.782], [6.345, 5.715, 13.849], [9.961, 6.914, 17.34], [1.663, 3.709, 20.837], [3.821, 5.133, 20.393], [5.667, 5.027, 18.983]]}, "structure_after_r2SCAN": {"cell_angstrom": [10.5, 10.5, 30.0], "elements": "O O Si Si O O O O O Si O O O Si Si Si O O Si O Si O O Si O Si O Si O O O O O O O Si Si O Si O Si Si Si O O O Si Si O Si O O O O Si O O Si O O O O O O Si O O O O O Si O Hf O O O O Hf Hf Hf O O O O O Hf O Hf O Hf O O O O Hf Hf O O Hf O O O Hf Hf Hf O O O O Hf O O Hf O O Hf Hf O O O O O O O O Hf O Hf O O O O Hf O O O Hf Hf O Hf O O Hf O Pa Lu Pa O Lu O Lu O O O Pa O O O O O O O Lu O O O Pa O", "tags": "010111000101001111101011001110110110000000100001010000011011101101010011221212221111212121112222121211121222112221121122122111121112122122211212111111111111111111111111", "positions_angstrom": [[4.548, 9.423, 6.513], [9.814, 3.374, 9.624], [1.286, 8.733, 9.122], [0.205, 2.053, 10.062], [0.373, 4.998, 11.711], [3.802, 2.037, 11.206], [8.358, 1.677, 8.683], [8.595, 7.397, 7.977], [8.01, 4.345, 7.788], [4.193, 5.484, 10.228], [7.079, 8.586, 6.024], [9.877, 0.833, 10.712], [4.397, 6.359, 8.9], [4.321, 5.8, 7.404], [8.39, 1.103, 16.683], [2.542, 2.516, 12.104], [9.206, 8.764, 10.414], [3.953, 7.364, 14.415], [9.351, 5.534, 11.772], [0.946, 1.65, 8.665], [9.368, 7.411, 9.468], [2.76, 8.645, 8.435], [5.978, 1.514, 9.936], [9.315, 5.084, 16.89], [8.089, 6.135, 5.797], [7.242, 4.876, 6.444], [5.298, 8.746, 16.227], [4.586, 2.366, 9.868], [5.599, 3.229, 13.327], [6.336, 0.711, 5.541], [2.398, 1.615, 13.37], [2.603, 5.337, 10.402], [6.229, 2.314, 7.581], [1.4, 8.3, 14.74], [2.737, 4.1, 12.622], [0.662, 1.818, 7.055], [0.393, 9.435, 6.448], [3.767, 2.085, 8.515], [6.037, 2.273, 5.983], [2.039, 2.406, 6.479], [8.977, 3.139, 8.252], [6.831, 1.205, 8.581], [10.234, 9.813, 11.225], [0.237, 0.528, 6.148], [6.647, 10.227, 7.96], [4.456, 2.57, 5.842], [3.451, 2.866, 7.098], [4.992, 8.697, 14.601], [1.895, 8.942, 6.006], [1.903, 5.35, 11.868], [9.952, 2.892, 6.97], [6.951, 3.549, 5.472], [3.434, 4.455, 7.38], [9.718, 8.455, 5.854], [8.378, 7.651, 6.389], [4.978, 3.977, 9.953], [1.292, 2.545, 11.118], [3.227, 8.516, 6.861], [10.281, 9.84, 12.824], [8.417, 4.26, 12.241], [7.507, -0.28, 16.939], [3.613, 6.975, 6.533], [8.824, 4.982, 15.362], [4.965, 5.922, 11.541], [6.135, 9.835, 6.463], [8.855, 6.078, 10.268], [0.512, 7.299, 9.299], [9.221, 6.762, 12.747], [0.296, 9.447, 8.061], [5.799, 5.492, 6.838], [2.303, 7.113, 14.256], [1.225, 9.495, 10.543], [1.415, -0.252, 22.802], [5.25, 8.502, 22.323], [4.403, 6.705, 19.929], [0.047, -0.248, 24.275], [9.9, 5.398, 19.789], [9.252, 1.497, 23.902], [1.415, 6.748, 22.801], [9.252, 8.496, 23.905], [9.529, 8.18, 19.134], [6.948, 8.439, 18.582], [1.202, 1.623, 18.785], [4.192, 10.037, 14.238], [5.295, 6.751, 24.281], [3.279, 1.059, 15.062], [8.107, -0.253, 24.33], [7.9, 4.805, 20.021], [2.527, 1.498, 22.518], [5.445, 2.918, 17.482], [7.309, 2.296, 16.366], [3.515, 3.215, 15.465], [0.048, 6.75, 24.276], [8.107, 3.248, 24.329], [4.0, 8.496, 23.906], [6.664, 6.748, 22.807], [8.141, 4.779, 17.998], [-0.0, 5.004, 22.318], [2.86, 1.616, 20.031], [7.775, 1.498, 22.519], [9.236, -0.106, 20.26], [4.329, 8.506, 18.344], [0.273, 3.501, 19.211], [1.415, 3.248, 22.801], [0.211, -0.167, 18.899], [8.107, 6.747, 24.332], [5.296, -0.25, 24.28], [7.776, 4.999, 22.518], [4.113, 0.143, 19.471], [0.083, 9.877, 14.858], [7.778, 8.497, 22.519], [5.296, 3.25, 24.281], [3.999, 4.997, 23.907], [9.08, 1.368, 18.173], [9.176, 3.045, 20.2], [4.0, 1.496, 23.908], [0.587, 6.804, 19.044], [1.853, 6.909, 20.68], [0.001, 8.502, 22.318], [5.249, 5.002, 22.324], [9.299, 1.026, 15.352], [0.047, 3.249, 24.274], [2.855, 3.249, 24.329], [1.788, -0.152, 20.639], [6.789, -0.286, 20.686], [5.528, 10.156, 17.807], [6.851, 3.225, 20.722], [6.664, -0.253, 22.808], [2.165, 6.718, 12.66], [4.112, 2.995, 20.858], [0.049, 3.997, 17.165], [2.855, -0.253, 24.33], [8.646, 8.381, 17.12], [-0.0, 1.503, 22.316], [2.528, 8.498, 22.515], [1.612, 8.629, 18.761], [9.251, 4.998, 23.903], [6.664, 3.248, 22.807], [5.249, 1.503, 22.323], [7.822, 1.476, 20.054], [1.839, 5.19, 18.691], [2.854, 6.748, 24.328], [7.994, 8.629, 20.351], [2.527, 4.998, 22.517], [3.245, 8.644, 20.143], [2.22, 4.426, 16.728], [5.588, 6.747, 17.702], [4.681, 1.09, 16.696], [6.405, 4.398, 11.77], [5.92, 4.252, 15.955], [7.846, 7.114, 14.225], [7.302, 6.687, 20.649], [3.534, 3.088, 18.373], [1.649, 0.416, 15.718], [4.534, 4.807, 14.426], [6.328, 1.521, 18.672], [9.068, 8.553, 15.194], [4.036, 5.779, 16.811], [6.301, 8.414, 13.77], [10.232, 9.665, 17.104], [7.253, 6.951, 16.446], [2.176, 5.65, 14.989], [7.557, 3.514, 14.623], [6.418, 5.488, 13.75], [9.998, 6.558, 17.194], [1.658, 3.339, 20.646], [3.73, 4.768, 20.202], [5.668, 4.685, 18.833]]}, "run_times": ["melt and quench of 2 cells with the learned potential PET-MAD, 64 runs (168 atoms): 2,762 to 5,632 s each on 4 vCPUs (AMD EPYC, Intel Xeon).", "r²SCAN relaxation, 128 runs (168 atoms): 359 to 2,607 s each on 16 vCPUs (AMD EPYC, Intel Xeon).", "HSE06 single point, 4 runs (168 atoms): 468 to 1,078 s each on 16 vCPUs (AMD EPYC, Intel Xeon)."]}